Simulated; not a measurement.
{"formula": "YCo3Sn2", "space_group": "P6/mmm", "property": "orbital make-up of the electronic states", "method": {"name": "r²SCAN, with Löwdin's projections of the states", "program": "our DFT code", "known_error": "In our tests on 61 crystals, our DFT code and VASP agreed within 0.05 eV on a centre and 1 point on a share nine times in ten, but another choice of orbitals often changes a share by 10 to 60% of itself, and typically moves a centre by 0.1 eV, or by 0.3 for an early metal's d and 0.7 for a metal's p."}, "notes": ["Our DFT code projects the states on free atoms' orbitals, made orthogonal by Löwdin's method, and our own script averages over energy, so counts and shares are approximate.", "A shell's centre is the mean energy of the middle 80% of its filled states, over all its element's atoms, and its marks are the means around their 10% and 90% points. Its count includes its share of the bonds, so a formally empty shell has one too.", "Energies are from the Fermi level, and states are counted down to −12 eV, or −17 for Y 4d, Sn 5s and Sn 5p. A shell may have gaps between its marks, so its centre is a mean and needn't be a level. Weight in a distant band can pull a mark far out, and the centre too.", "Densities of states are of both spins, and are converged to about 5%, except beside narrow peaks and in dips. Those at the Fermi level are averaged over about 0.1 eV, so beside a steep edge they take in its tail.", "The rest of the states lies in shells that aren't named, such as most elements' outer s, or in no orbital, as between the atoms. Most metals' empty p shells aren't projected on, so their neighbours' counts and shares take in part of that weight.", "The d shell of Y is wide enough to take in part of the neighbours' states, so its weight in the filled states and at the Fermi level can be too high.", "These states are calculated without spin–orbit coupling, which would split Sn 5p.", "The remaining notes are on the crystal's structure and ground state.", "r²SCAN puts the magnetic metals Cr, Fe and Co too low in energy beside many of their compounds, so one that has been made can seem unstable, most of all where that element is among its competing phases.", "r²SCAN can give a metal moments that are too large, or that the real one lacks, and can choose the wrong order."], "structure": {"cell": {"a": 5.498, "c": 4.019}, "sites": [["Y", "1a", 0, 0, 0], ["Co", "3g", 0.5, 0, 0.5], ["Sn", "2c", "1/3", "2/3", 0]], "relaxed_in": "r²SCAN", "starting_structure": "a guess, made by putting other elements into a known structure and scaling its cell"}, "values": {"filled_shells": {"Y 4d": {"electrons_per_atom": 2.2, "centre_eV": -2.13, "lower_mark_eV": -6.9, "upper_mark_eV": -0.3}, "Co 3d": {"electrons_per_atom": 7.9, "centre_eV": -2.05, "lower_mark_eV": -3.6, "upper_mark_eV": -0.6}, "Sn 5s": {"electrons_per_atom": 1.3, "centre_eV": -8.42, "lower_mark_eV": -10.4, "upper_mark_eV": -3.9}, "Sn 5p": {"electrons_per_atom": 3.0, "centre_eV": -3.75, "lower_mark_eV": -6.8, "upper_mark_eV": -1.1}}, "states_at_the_fermi_level_per_eV_per_atom": 0.58, "mean_states_per_eV_per_atom_in_ranges_from_the_fermi_level": {"−1.5 to 0 eV": 1.11, "−0.3 to 0 eV": 0.69, "0 to 0.3 eV": 0.44, "0 to 1.5 eV": 0.72}, "shares_at_the_fermi_level_percent": {"Co 3d": 59, "Y 4d": 17, "Sn 5p": 12, "Sn 5s": 1, "the rest": 10}, "states_at_the_fermi_level_per_eV_per_atom_of_its_element": {"Y 4d": 0.6, "Co 3d": 0.69, "Sn 5s": 0.024, "Sn 5p": 0.22}}, "ground_state": {"method": "r²SCAN", "program": "our DFT code", "energy_above_hull_meV_per_atom": 280, "magnetic_order": "antiferromagnetic"}, "notes_on_the_results": {"notes": ["Within 1.5 eV of the Fermi level the density of states, per eV and atom and averaged over about 0.1 eV, is highest (1.52) at −1.30 eV. Within 1.5 eV of the Fermi level it is lowest (0.35) at +0.30 eV."]}, "run_times": {"this_property": ["Our DFT code, r²SCAN single point with density of states (12 atoms, 320 k-points, 1,568-point k-mesh for the density of states, spin-polarised): 24 s on 16 vCPUs (AMD EPYC)."]}}